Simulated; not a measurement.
{"formula": "Ti4NbAu3", "space_group": "P4/mmm", "property": "magnetic moments under pressure", "method": {"name": "r²SCAN, from cells of slightly less and more volume with the shape and atoms relaxed, at 0 K", "program": "dft", "known_error": "In our tests of r²SCAN on three strongly magnetic metals, the net moment's fall with pressure was within 12% of the measured one in two of them, but three times too small in YFe₂, and in 29 crystals whose d ln m/d ln V was 1 or more, another meta-GGA found no magnetic order in half, and typically differed by a factor of two in the rest."}, "notes": ["The values leave out spin–orbit coupling.", "The remaining notes are on the crystal's structure and ground state.", "r²SCAN can give a metal moments that are too large, or that the real one lacks, and can choose the wrong order."], "caution": "The crystal's structure or ground state is in some doubt; see the notes after the results.", "values": {"log_moment_slope_with_log_volume": 0.95, "hydrostatic_bulk_modulus_GPa": 141}, "structure": {"cell": {"a": 3.232, "c": 13.166}, "sites": [["Ti", "2g", 0, 0, 0.1197], ["Ti", "2g", 0, 0, 0.3752], ["Nb", "1c", 0.5, 0.5, 0], ["Au", "1d", 0.5, 0.5, 0.5], ["Au", "2h", 0.5, 0.5, 0.2427]], "relaxed_in": "r²SCAN", "starting_structure": "a calculated one from the Alexandria database"}, "ground_state": {"method": "r²SCAN", "program": "dft", "energy_above_hull_meV_per_atom": 85, "magnetic_order": "antiferromagnetic", "kind_of_order_is_decided_in_this_method": false}, "notes_on_the_results": {"notes": ["With 2% less and more volume (steps of 0.02 in ln V), and the shape and atoms relaxed, in the same magnetic order, the pressure changes by +2.96 and −2.70 GPa, which is a bulk modulus of 141 GPa. Each 1% of volume changes a by 0.26% and c by 0.48%.", "The integral of the spin density's size, which is 0.36 μB per atom, changes by −1.88% when squeezed and by +1.94% when stretched, so d ln m/d ln V is 0.95.", "The remaining notes are on the crystal's structure and ground state.", "The magnetic order is undecided, since the lowest states are too close to rank with confidence."]}, "run_times": {"this_property": ["r²SCAN relaxation in a fixed cell, 5 runs (16 atoms, 324 k-points, spin-polarised): from 41 s (1 step) to 2.1 min (3 steps) on 16 vCPUs (Intel Xeon), summing to 7.7 min."]}}